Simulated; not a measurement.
{"formula": "Rb8As2Te", "space_group": "Immm", "property": "relaxed structure and formation energy", "method": {"name": "r²SCAN+rVV10", "program": "dft"}, "notes": ["A learned potential took the relaxation's first steps, and DFT finished it. No distortion of lower symmetry was looked for, except any that an order of spins or orbitals brings, so the crystal may be unstable against one.", "The values with spin–orbit coupling rest on a further run, with no atom moved. All the others leave it out.", "The hull is built from a list of measured and predicted phases of these elements, in the same method. Most of those were relaxed by a learned potential and then loosely by DFT, which in a few left the potential's cell as it was.", "A label such as Rb1 counts that element's sites, in the structure's order.", "The formation energy is relative to bcc Rb, grey As and trigonal Te.", "Our list of phases has no other structure of this formula, so none was compared.", "Without spin–orbit coupling, a narrow gap in r²SCAN+rVV10 of a compound of Sb, Te, Hg or Tl can be too wide as well as too narrow."], "caution": "Some of these results are doubtful; see the notes after them.", "values": {"formation_energy_eV_per_atom": -0.632, "energy_above_hull_meV_per_atom": 0, "cohesive_energy_eV_per_atom": 2.02, "band_gap_eV": 0.61, "gap_is_direct": false, "least_direct_gap_eV": 0.7, "density_g_per_cm3": 3.62, "volume_Å3_per_atom": 40.1, "magnetic_order": "none", "formation_energy_with_spin_orbit_eV_per_atom": -0.631, "band_gap_with_spin_orbit_eV": 0.59, "least_direct_gap_with_spin_orbit_eV": 0.69, "dimensions_of_bonding": 3, "is_polar": false, "nearest_neighbours_Å": {"Rb–As": 3.52, "Rb–Rb": 3.59, "Rb–Te": 3.67}, "neighbours": {"Rb1": "7 Rb (1 at 3.61, 2 at 3.93 and 4 at 4.01 Å), 2 As at 3.66 Å and 2 Te at 3.86 Å [RbAs₂Te₂ tetrahedron, angles 97 to 121°]", "Rb2": "8 Rb (2 at 3.59, 4 at 3.75 and 2 at 3.93 Å), 2 As at 3.88 Å and 2 Te at 4.14 Å [2 more As at 4.38 Å]", "Rb3": "3 As (2 at 3.52 and 1 at 3.66 Å), 6 Rb at 3.59 to 4.01 Å and 1 Te at 3.67 Å [RbAs₃Te tetrahedron, angles 99 to 117°]", "As": "10 Rb (4 at 3.52, 4 at 3.66 and 2 at 3.88 Å)", "Te": "12 Rb (4 at 3.67, 4 at 3.86 and 4 at 4.14 Å) [TeRb₁₂ cuboctahedron]"}, "lowest_mixture_of_other_formulas": [{"formula": "Rb3As", "space_group": "P6_3cm", "share_of_atoms": 0.727, "formation_energy_eV_per_atom": -0.42, "structure_is_by_analogy": true}, {"formula": "Rb2Te", "space_group": "Pnma", "share_of_atoms": 0.273, "formation_energy_eV_per_atom": -1.198, "structure_is_from": "the Materials Project"}], "energy_above_that_mixture_meV_per_atom": 0}, "structure": {"cell": {"a": 5.766, "b": 8.744, "c": 17.496}, "sites": [["Rb", "4g", 0, 0.2935, 0], ["Rb", "4i", 0, 0, 0.1699], ["Rb", "8l", 0, 0.2268, 0.3407], ["As", "4j", 0.5, 0, 0.318], ["Te", "2b", 0, 0.5, 0.5]], "relaxed_in": "r²SCAN+rVV10", "before_relaxation": {"source": "a calculated one from the Alexandria database", "space_group": "Immm", "cell": {"a": 5.862, "b": 9.019, "c": 17.835}, "sites": [["Rb", "4g", 0, 0.2956, 0], ["Rb", "4i", 0, 0, 0.1673], ["Rb", "8l", 0, 0.2248, 0.3406], ["As", "4j", 0.5, 0, 0.3185], ["Te", "2b", 0, 0.5, 0.5]]}}, "notes_on_the_results": {"notes": ["With a gap as narrow as this crystal's, r²SCAN+rVV10 can put the wrong valley lowest, as it does in Ge.", "The relaxed crystal is itself among the listed phases, one from Alexandria.", "No moments survive from a start with parallel spins.", "The band gap is indirect, from a point near k = (0.4, 0, 1) to Γ. The least direct gap lies at Γ. Here k is in the reciprocal axes of the conventional cell."], "on_the_method": {"known_error": "On compounds with a large volume per atom in our tests, it missed measured formation enthalpies by 0.06 eV per atom and volumes by 1.7% on average. Its competing phases and elements may have used any of our builds. Put on one zero, their energies agreed within 0.13 meV per atom in nine of ten, but about one magnetic run in fifty ended in another state."}}, "run_times": {"relaxation_and_ground_state": ["The learned potential PET-MAD, first guess at the structure, which DFT may not use (11 atoms): 14 s on 4 vCPUs (AMD EPYC).", "r²SCAN+rVV10 single point, 2 runs (11 atoms, 24 k-points): 11 s and 23 s (spin-polarised) on 4 vCPUs (Intel Xeon).", "r²SCAN+rVV10 relaxation, 2 runs (11 atoms): 10 s (48 k-points, 7 steps) and 11 s (120 k-points, 2 steps) on 16 vCPUs.", "r²SCAN+rVV10 single point with band energies (11 atoms, 48 k-points, bands at 63 k-points): 14 s on 16 vCPUs (Intel Xeon).", "r²SCAN+rVV10 single point with band energies (11 atoms, 48 k-points, bands at 11 k-points): 19 s on 4 vCPUs (Intel Xeon).", "r²SCAN+rVV10+SOC single point with band energies (11 atoms, 24 k-points, bands at 10 k-points): 18 s on 16 vCPUs (Intel Xeon).", "Together these used 19 vCPU-minutes."]}}